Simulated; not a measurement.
{"formula": "Ba3Tb2P4S16", "space_group": "Pbcn", "property": "the gap in a hybrid made for molecules, with unscreened exchange at long range", "method": {"name": "a long-range corrected hybrid, starting from the crystal as relaxed in r²SCAN", "program": "dft", "settings": {"hybrid": "LC-wPBE"}, "run_in": "LC-ωPBE", "as_run": ["The DFT code calculated the crystal as relaxed in r²SCAN, with no atom moved, in LC-ωPBE, which has no exact exchange at short range and 100% at long range, on PBE."], "in_general": "CAM-B3LYP (Yanai et al., 2004) and LC-ωPBE (Vydrov and Scuseria, 2006) lack a crystal's screening. Spin–orbit coupling and zero-point motion are left out. Allowing for those, in our tests CAM-B3LYP's gaps were 1 to 3 eV too wide in semiconductors and main-group oxides, and LC-ωPBE's 4 to 5, reaching 5 and 7 with partly filled d shells. CAM-B3LYP was within about 1 eV in alkali halides and alkaline-earth fluorides. The DFT code gives the levels and the moments. Our own scripts find the band edges, taking levels between the k-mesh's points from a like hybrid of shorter range.", "caveats": ["The 4f electrons of Tb are held in the core, so these bands lack their levels, some of which may really lie inside a gap.", "Our PAW files hold the 4f electrons of Tb in the core, as those of a trivalent ion, so its 4f moments and levels are left out unless a method treats that shell by name."]}, "notes": ["The DFT code calculated the crystal as relaxed in r²SCAN, with no atom moved, in LC-ωPBE, which has no exact exchange at short range and 100% at long range, on PBE.", "The 4f electrons of Tb are held in the core, so these bands lack their levels, some of which may really lie inside a gap."], "structure": {"cell": {"a": 19.291, "b": 10.359, "c": 12.725}, "sites": [["Ba", "4c", 0, 0.1171, 0.25], ["Ba", "8d", 0.2272, 0.2107, 0.6082], ["Tb", "8d", 0.0735, 0.372, 0.8875], ["P", "8d", 0.1028, 0.4956, 0.1399], ["P", "8d", 0.131, 0.0625, 0.9515], ["S", "8d", 0.017, 0.388, 0.0996], ["S", "8d", 0.0322, 0.1192, 0.9147], ["S", "8d", 0.0688, 0.3204, 0.6691], ["S", "8d", 0.1467, 0.0695, 0.1119], ["S", "8d", 0.1498, 0.1151, 0.3943], ["S", "8d", 0.152, 0.4342, 0.2691], ["S", "8d", 0.1677, 0.4945, 0.5147], ["S", "8d", 0.1918, 0.2076, 0.8865]], "relaxed_in": "r²SCAN", "starting_structure": "a measured one from the Crystallography Open Database"}, "values": {"band_gap_by_LC-ωPBE_in_eV": 8.5}, "notes_on_the_results": {"notes": ["Band gap (LC-ωPBE): 8.50 eV, indirect, from Γ to a point near k = (0.06, 0.19, 0.21). At their nearest, the two edges' k-points lie 0.16 Å⁻¹ apart. The least direct gap is 8.51 eV, at a point near k = (0, 0, 0.17). r²SCAN's own gap is 2.73 eV, and its least direct gap is 2.74 eV. Here k is in the reciprocal axes of the conventional cell."]}, "run_times": {"this_calculation": ["LC-ωPBE single point (100 atoms, 2 k-points): 38 min on 32 vCPUs (Intel Xeon).", "The DFT code, double-range-separated hybrid single point with band energies (100 atoms, 2 k-points, bands at 2 k-points): 2.1 h on 32 vCPUs (Intel Xeon).", "Together these used 86 vCPU-hours."]}}